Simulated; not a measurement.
{"formula": "HgFe(SCN)4", "space_group": "I-4", "property": "relaxed structure and formation energy", "method": {"name": "r²SCAN", "program": "dft", "known_error": "On compounds other than oxides and halides in our tests, it missed measured formation enthalpies by 0.06 eV per atom and volumes by 1.6% on average. Its competing phases and elements may have used any of our builds. Put on one zero, their energies agreed within 0.13 meV per atom in nine of ten, but about one magnetic run in fifty ended in another state."}, "notes": ["The values with spin–orbit coupling rest on a further run, with no atom moved and the spins started along c. All the others leave it out.", "The hull is built from a list of measured and predicted phases of these elements, in the same method. Most of those were relaxed by a learned potential and then loosely by DFT, which in a few left the potential's cell as it was.", "In our tests the cohesive energies of 22 transition metals missed by 0.4 eV per atom on average, and a compound carries its elements' errors in proportion.", "Our list of phases has no other structure of this formula, so none was compared.", "r²SCAN can choose the wrong magnetic order, or give one to a crystal that really has none."], "caution": "Some of these results are doubtful; see the notes after them.", "values": {"formation_energy_eV_per_atom": 0.148, "energy_above_hull_meV_per_atom": 298, "cohesive_energy_eV_per_atom": 4.61, "band_gap_eV": 0.47, "gap_is_direct": false, "least_direct_gap_eV": 0.59, "density_g_per_cm3": 2.87, "volume_Å3_per_atom": 20.23, "magnetic_order": "ferromagnetic", "kind_of_order_is_decided_in_this_method": false, "net_moment_μB_per_formula_unit": 4.0, "formation_energy_with_spin_orbit_eV_per_atom": 0.147, "band_gap_with_spin_orbit_eV": 0.47, "dimensions_of_bonding": 3, "is_polar": false, "nearest_neighbours_Å": {"C–N": 1.17, "C–S": 1.63, "Fe–N": 1.96, "Hg–S": 2.6}, "neighbours": {"Hg": "4 S at 2.60 Å [HgS₄ tetrahedron, angles 106 to 117°]", "Fe": "4 N at 1.96 Å [FeN₄ tetrahedron, angles 107 to 115°]", "C": "1 N at 1.17 Å and 1 S at 1.63 Å (N–C–S 178°)", "N": "1 C at 1.17 Å and 1 Fe at 1.96 Å (C–N–Fe 177°)", "S": "1 C at 1.63 Å and 1 Hg at 2.60 Å (C–S–Hg 97°)"}, "lowest_mixture_of_other_formulas": [{"formula": "N2", "space_group": "Pa-3", "share_of_atoms": 0.286, "formation_energy_eV_per_atom": -0.016, "structure_is_from": "the Materials Project"}, {"formula": "C", "share_of_atoms": 0.286}, {"formula": "FeS2", "space_group": "Pnnm", "share_of_atoms": 0.214, "formation_energy_eV_per_atom": -0.518, "structure_is_from": "the Materials Project"}, {"formula": "HgS", "space_group": "P3_221", "share_of_atoms": 0.143, "formation_energy_eV_per_atom": -0.24, "structure_is_from": "the Materials Project"}, {"formula": "S", "share_of_atoms": 0.071}], "energy_above_that_mixture_meV_per_atom": 298}, "structure": {"cell": {"a": 11.229, "c": 4.492}, "sites": [["Hg", "2a", 0, 0, 0], ["Fe", "2c", 0, 0.5, 0.25], ["C", "8g", 0.0747, 0.2751, 0.8852], ["N", "8g", 0.045, 0.3603, 0.015], ["S", "8g", 0.119, 0.1582, 0.6993]], "relaxed_in": "r²SCAN", "before_relaxation": {"source": "a calculated one from the Materials Project", "space_group": "I-4", "cell": {"a": 11.287, "c": 4.8}, "sites": [["Hg", "2a", 0, 0, 0], ["Fe", "2c", 0, 0.5, 0.25], ["C", "8g", 0.0755, 0.2792, 0.8975], ["N", "8g", 0.0477, 0.3646, 0.0242], ["S", "8g", 0.1167, 0.1635, 0.7185]]}}, "notes_on_the_results": {"notes": ["DFT reaches this structure both by itself and after a learned potential has taken the relaxation's first steps. No distortion of lower symmetry was looked for, except any that an order of spins or orbitals brings, so the crystal may be unstable against one.", "The formation energy is relative to solid Hg, ferromagnetic bcc Fe, graphite, N₂ molecules and orthorhombic S₈.", "The FeS₂ in the mixture lies 11 meV per atom below its usual form, which is in space group Pa-3 (COD 7700358).", "The magnetic order is undecided, since the lowest states are too close to rank with confidence.", "The gap depends on the order: in r²SCAN and on the same k-points, another state, with opposed spins and no net moment, has a gap that is 0.06 eV wider.", "A distortion to a lower symmetry strains the crystal by up to 0.2% and shifts atoms by up to 0.06 Å, which is averaged out in the structure that is given.", "The band gap is indirect, from a point near k = (0.6, 0.03, 0.33) to the zone-boundary point k = (1, 0, 0). Both edges of the gap belong to the minority spin. The least direct gap within one spin lies at a point near k = (0.65, 0.02, 0.17). Here k is in the reciprocal axes of the conventional cell.", "Without a U, the gap in r²SCAN of a compound with moments on an open d shell can be several times too narrow."]}, "run_times": {"relaxation_and_ground_state": ["r²SCAN single point, 7 runs: from 9 s (14 atoms, 48 k-points, light settings) to 24 s (28 atoms, 24 k-points, spin-polarised, light settings) on 4 vCPUs (AMD EPYC), summing to 2.1 min.", "r²SCAN single point, 11 runs (spin-polarised): from 9 s (14 atoms, 160 k-points) to 72 s (28 atoms, 96 k-points) on 16 vCPUs (AMD EPYC), summing to 5.4 min.", "r²SCAN relaxation, 7 runs (spin-polarised): from 6 s (14 atoms, 45 k-points, 2 steps) to 1.8 min (28 atoms, 96 k-points, 7 steps) on 16 vCPUs (AMD EPYC), summing to 4.9 min.", "r²SCAN single point with band energies, 4 runs (14 atoms, spin-polarised): from 19 s (54 k-points, bands at 22 k-points) to 47 s (162 k-points, bands at 276 k-points) on 16 vCPUs (AMD EPYC), summing to 2.3 min.", "r²SCAN+SOC single point with band energies (14 atoms, 54 k-points, bands at 22 k-points): 40 s on 16 vCPUs (AMD EPYC).", "Together these used 3.7 vCPU-hours."]}}